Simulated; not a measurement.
{"formula": "Nb6VCu", "space_group": "I4/mmm", "property": "Bader charges", "method": {"name": "r²SCAN, with Bader's analysis of the density", "program": "our DFT code", "known_error": "In our tests on over 100 crystals, our DFT code's and VASP's mean charges of an element differed by 0.01 e in the median, and by about 0.3 e at most, in perchlorates, where our DFT code's match a calculation with all the electrons."}, "notes": ["Sites are numbered by element in the order of the structure's list, and are given only where an element's atoms differ by 0.05 e or more.", "A Bader charge is not an oxidation state: in a salt it's usually smaller, and in an alloy it also counts how the atoms share the space.", "Our own script averages the atoms' charges, and gives any maximum of the density on a bond between two like atoms of a non-metal or metalloid to those atoms.", "Electrons between the atoms, as in an electride, count as an atom's unless the density has a maximum there.", "The remaining notes are on the crystal's structure and ground state.", "r²SCAN can give a metal moments that are too large, or that the real one lacks, and can choose the wrong order."], "values": {"mean_charges_e": {"Nb": 0.12, "V": 0.17, "Cu": -0.87}, "charges_of_unlike_sites_e": {"Nb1": -0.03, "Nb2": 0.19}, "mean_basin_volumes_Å3": {"Nb": 17.5, "V": 13.8, "Cu": 15.9}}, "structure": {"cell": {"a": 4.628, "c": 12.581}, "sites": [["Nb", "4e", 0, 0, 0.2446], ["Nb", "8g", 0, 0.5, 0.1205], ["V", "2a", 0, 0, 0], ["Cu", "2b", 0, 0, 0.5]], "relaxed_in": "r²SCAN", "starting_structure": "a calculated one from the Alexandria database"}, "ground_state": {"method": "r²SCAN", "program": "our DFT code", "energy_above_hull_meV_per_atom": 99, "magnetic_order": "antiferromagnetic"}, "run_times": {"this_property": ["Our DFT code, r²SCAN single point with Bader charges (16 atoms, 400 k-points, spin-polarised): 55 s on 16 vCPUs (AMD EPYC)."]}}